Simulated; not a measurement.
{"formula": "Sc2Hf5Zr5", "space_group": "C2/m", "property": "relaxed structure and formation energy", "method": {"name": "r²SCAN", "program": "dft", "known_error": "On alloys and other crystals with few anions or none in our tests, it missed measured formation enthalpies by 0.05 eV per atom and volumes by 1.5% on average. Its competing phases and elements may have used any of our builds. Put on one zero, their energies agreed within 0.13 meV per atom in nine of ten, but about one magnetic run in fifty ended in another state."}, "notes": ["A learned potential took the relaxation's first steps, and DFT finished it. No distortion of lower symmetry was looked for, except any that an order of spins or orbitals brings, so the crystal may be unstable against one.", "The values with spin–orbit coupling rest on a further run, with no atom moved. All the others leave it out.", "The hull is built from a list of measured and predicted phases of these elements, in the same method. Most of those were relaxed by a learned potential and then loosely by DFT, which in a few left the potential's cell as it was.", "In our tests the cohesive energies of 22 transition metals missed by 0.4 eV per atom on average, and a compound carries its elements' errors in proportion.", "The states at the Fermi level are averaged over about 0.1 eV.", "A label such as Hf1 counts that element's sites, in the structure's order.", "The formation energy is relative to hcp Sc (ferromagnetic in r²SCAN, unlike the real metal; the moments lower that metal by about 40 meV per Sc atom), hcp Hf and ω-Zr (lower in r²SCAN than its usual form).", "Our list of phases has no other structure of this formula, so none was compared."], "structure": {"cell": {"a": 13.644, "b": 4.495, "c": 10.105, "beta": 116.82}, "sites": [["Sc", "4i", 0.0837, 0, 0.7495], ["Hf", "2a", 0, 0, 0], ["Hf", "4i", 0.17, 0, 0.501], ["Hf", "4i", 0.2473, 0, 0.2527], ["Zr", "2d", 0, 0.5, 0.5], ["Zr", "4i", 0.3337, 0, 0.9968], ["Zr", "4i", 0.4149, 0, 0.7498]], "relaxed_in": "r²SCAN", "before_relaxation": {"source": "a calculated one from the Alexandria database", "space_group": "C2/m", "cell": {"a": 13.57, "b": 4.502, "c": 10.07, "beta": 116.74}, "sites": [["Sc", "4i", 0.0836, 0, 0.7496], ["Hf", "2a", 0, 0, 0], ["Hf", "4i", 0.1691, 0, 0.5004], ["Hf", "4i", 0.2478, 0, 0.252], ["Zr", "2d", 0, 0.5, 0.5], ["Zr", "4i", 0.3335, 0, 0.9979], ["Zr", "4i", 0.4149, 0, 0.7495]]}}, "values": {"formation_energy_eV_per_atom": 0.077, "energy_above_hull_meV_per_atom": 97, "cohesive_energy_eV_per_atom": 5.62, "band_gap_eV": 0.0, "states_at_fermi_level_per_eV_per_atom": 1.41, "unenhanced_sommerfeld_coefficient_mJ_per_K2_per_mol_of_atoms": 3.32, "density_g_per_cm3": 8.64, "volume_Å3_per_atom": 23.04, "magnetic_order": "none", "formation_energy_with_spin_orbit_eV_per_atom": 0.073, "band_gap_with_spin_orbit_eV": 0.0, "states_at_fermi_level_with_spin_orbit_per_eV_per_atom": 1.4, "dimensions_of_bonding": 3, "is_polar": false, "nearest_neighbours_Å": {"Hf–Hf": 3.13, "Hf–Zr": 3.15, "Zr–Zr": 3.15, "Sc–Zr": 3.18}, "neighbours": {"Sc": "7 Zr at 3.18 to 3.22 Å and 5 Hf at 3.21 to 3.24 Å [cuboctahedron]", "Hf1": "2 Hf at 3.18 Å, 8 Zr at 3.18 Å and 2 Sc at 3.21 Å [cuboctahedron]", "Hf2": "5 Hf (1 at 3.13, 2 at 3.14 and 2 at 3.16 Å), 5 Zr (1 at 3.15, 2 at 3.19 and 2 at 3.23 Å) and 2 Sc at 3.22 and 3.24 Å [cuboctahedron]", "Hf3": "4 Hf (1 at 3.13, 2 at 3.16 and 1 at 3.18 Å), 6 Zr at 3.15 to 3.29 Å and 2 Sc at 3.23 Å [cuboctahedron]", "Zr1": "4 Sc at 3.18 Å, 6 Hf (2 at 3.22 and 4 at 3.23 Å) and 2 Zr at 3.22 Å [cuboctahedron]", "Zr2": "4 Zr (1 at 3.15, 1 at 3.22 and 2 at 3.23 Å), 5 Hf (4 at 3.18 and 1 at 3.29 Å) and 3 Sc (1 at 3.19 and 2 at 3.21 Å) [cuboctahedron]", "Zr3": "7 Hf (3 at 3.15, 2 at 3.18 and 2 at 3.19 Å), 3 Zr (1 at 3.15 and 2 at 3.22 Å) and 2 Sc at 3.22 Å [cuboctahedron]"}, "lowest_mixture_of_other_formulas": [{"formula": "HfZr2", "space_group": "P6/mmm", "share_of_atoms": 0.625, "formation_energy_eV_per_atom": -0.03, "structure_is_from": "OQMD"}, {"formula": "ScHf5", "space_group": "P-62m", "share_of_atoms": 0.25, "formation_energy_eV_per_atom": -0.006, "structure_is_from": "the Materials Project"}, {"formula": "Sc", "share_of_atoms": 0.125}], "energy_above_that_mixture_meV_per_atom": 97}, "notes_on_the_results": {"notes": ["No lower state came from starting with parallel or opposed spins."]}, "run_times": {"relaxation_and_ground_state": ["The learned potential PET-MAD, first guess at the structure, which DFT may not use (12 atoms): 8 s on 4 vCPUs (AMD EPYC).", "r²SCAN single point, 4 runs (12 atoms): from 24 s (120 k-points, light settings) to 33 s (36 k-points, spin-polarised) on 4 vCPUs (Intel Xeon), summing to 1.9 min.", "r²SCAN single point, 18 runs: from 9 s (12 atoms, 120 k-points, spin-polarised, light settings) to 51 s (24 atoms, 72 k-points, spin-polarised, light settings) on 16 vCPUs, summing to 7.1 min.", "r²SCAN relaxation, 2 runs (12 atoms, 4 steps): 23 s (144 k-points) and 54 s (400 k-points) on 16 vCPUs (Intel Xeon).", "r²SCAN single point with band energies (12 atoms, 144 k-points, bands at 241 k-points): 32 s on 16 vCPUs (Intel Xeon).", "r²SCAN single point with density of states (12 atoms, 81 k-points, 648-point k-mesh for the density of states): 36 s on 16 vCPUs (Intel Xeon).", "r²SCAN+SOC single point with density of states (12 atoms, 81 k-points, 648-point k-mesh for the density of states): 1.8 min on 16 vCPUs (Intel Xeon).", "Together these used 3.2 vCPU-hours."]}}